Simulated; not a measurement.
{"material": "ZnO with Ca on 8.33% of the cation sites, as a (0001) film at +3% biaxial strain", "series": ["ZnO with 4 X on cation sites, in a cell of 48 formula units, as a film at +3% strain: the element X changes", "ZnO with 4 Ca on cation sites, in a cell of 48 formula units, as a film: the strain changes", "ZnO with n Ca on cation sites, in a cell of 48 formula units, as a film at +3% strain: the number n changes"], "method": "Plane-wave PAW DFT in our DFT code, with static nuclei, in a neutral periodic cell of 48 formula units, Zn44Ca4O48. Structures were searched with the learned potential PET-MAD, which also proposed the steps, and relaxed on r²SCAN+rVV10's forces at the k-point (¼, ¼, ¼). Values in r²SCAN, PBEsol and LDA are each relaxed again in that functional, on its own lattice, and HSE06's are single points on the r²SCAN+rVV10 structures. Energies, gaps and charges are taken on four k-points that include Γ, after a search for lower electronic states, which also tries spin in the main method, and in the others if the gap is narrow. A gap is between the last filled and the first empty level there, a defect's included. The smooth cutoff is centred at 570 eV, or 510 eV in HSE06. The film is a bulk cell with no surfaces, whose plane is held at this strain from the same composition's stress-free wurtzite phase (positive is tensile). Its height is free. The cations are in one fixed quasi-random arrangement. Coordinations are Hoppe's effective ones, with their weighted bond lengths. The layered structure is the wurtzite's own cell, relaxed with each column's mean buckling held at zero, so it needn't be a minimum. Two cells' levels are lined up by the mean electrostatic potential at their O atoms. There is no vibrational, surface or interface energy.", "known_errors": ["The checks against measurements give mean differences, for r²SCAN+rVV10 unless another method is named. Our marks were set beforehand. A value's is in brackets, and changes between compositions or stresses have to be within 50% of their size, with 80% going the right way.", "The lattice constant a, against AlScN and GaScN films: 0.8% off on 13 values (mark 1%); the changes are 31% off; 9 of 9 go the right way. This met our marks.", "The ratio c/a, against AlScN, AlBN, GaScN and ZnMgO films: 0.9% off on 20 values (mark 1.5%); the changes are 33% off; 12 of 12 go the right way. This met our marks.", "The HSE06 gap, against AlScN, AlBN, AlYN and ZnMgO films: 12% off on 13 values (mark 10%); the changes are 39% off; 7 of 8 go the right way. This missed our marks.", "The dopant's share past which rock salt is lower than wurtzite, against where it first appears in films: 33% off on 4 values (mark 25%). This missed our marks. It's 49% against 35 to 40% in AlScN, 37% against 58% in ZnMgO, and 19% against 30% in AlCrN.", "Other dopants weren't checked, nor the effects of vacancies or strain.", "VASP's r²SCAN+rVV10 differs by 1% on 7 energies (of 339 meV per formula unit on average).", "In undoped crystals, on 33 energies (of 350 meV per formula unit on average), the differences from the RPA are 3% for r²SCAN+rVV10, 5% for r²SCAN, 9% for PBEsol, 6% for LDA and 4% for HSE06.", "A doped cell's stress-free phases are searched twice, the second time harder. So a lower form may remain.", "Another quasi-random arrangement of the dopants changed 36 energies between phases by 5% on average, and 27 meV per formula unit at most."], "energy_over_the_wurtzite_phase_meV_per_formula_unit": {"layered hexagonal (held flat)": {"r²SCAN+rVV10": 92.0, "r²SCAN": 98.0, "PBEsol": 100.5, "LDA": 104.2, "HSE06": 128.6, "methods_agree_on_the_sign": "yes"}}, "lowest_of_these": {"r²SCAN+rVV10": "wurtzite", "r²SCAN": "wurtzite", "PBEsol": "wurtzite", "LDA": "wurtzite", "HSE06": "wurtzite"}, "changes": {"from": "ZnO with Ca on 8.33% of the cation sites, as a (0001) film at 0% biaxial strain", "the layered hexagonal (held flat) phase's energy over the wurtzite phase's, in meV per formula unit": {"r²SCAN+rVV10": -127.1, "r²SCAN": -119.6, "PBEsol": -116.6, "LDA": -130.6, "HSE06": -123.8, "methods_agree_on_the_sign": "yes"}, "the wurtzite phase's gap, in eV": {"r²SCAN+rVV10": 0.03, "r²SCAN": 0.02, "PBEsol": 0.03, "LDA": 0.03, "HSE06": 0.0, "methods_agree_on_the_sign": "too close to tell"}, "the wurtzite phase's last filled and first empty levels, in eV": {"HSE06": [-0.13, -0.12]}}, "phases": {"wurtzite": {"search": "PET-MAD relaxed 17 starts, of which 17 kept this phase, and r²SCAN+rVV10 refined 1.", "r²SCAN+rVV10": {"a_A": 3.369, "c_A": 5.004, "c_over_a": 1.485, "mean_u": 0.4034, "least_and_most_buckling_of_a_column_A": [0.35, 0.52], "volume_per_cation_site_A3": 24.6, "by_element": {"Zn": {"coordination": 4.0, "bond_A": 1.991, "bader_charge_e": 1.28}, "Ca": {"coordination": 4.3, "bond_A": 2.241, "bader_charge_e": 1.55}, "O": {"coordination": 3.9, "bond_A": 2.0, "bader_charge_e": -1.31}}, "mean_stress_in_the_plane_GPa": 5.2}, "r²SCAN": {"a_A": 3.38, "c_A": 5.028}, "PBEsol": {"a_A": 3.37, "c_A": 5.035}, "LDA": {"a_A": 3.328, "c_A": 4.967}, "gap_eV": {"r²SCAN+rVV10": 1.48, "r²SCAN": 1.52, "PBEsol": 1.0, "LDA": 1.1, "HSE06": 2.79}}, "layered hexagonal (held flat)": {"r²SCAN+rVV10": {"a_A": 3.369, "c_A": 4.629, "c_over_a": 1.374, "mean_u": 0.5, "least_and_most_buckling_of_a_column_A": [0.0, 0.0], "volume_per_cation_site_A3": 22.75, "by_element": {"Zn": {"coordination": 3.8, "bond_A": 1.966, "bader_charge_e": 1.3}, "Ca": {"coordination": 4.7, "bond_A": 2.201, "bader_charge_e": 1.52}, "O": {"coordination": 3.7, "bond_A": 1.978, "bader_charge_e": -1.32}}, "mean_stress_in_the_plane_GPa": -7.0}, "r²SCAN": {"a_A": 3.38, "c_A": 4.659}, "PBEsol": {"a_A": 3.37, "c_A": 4.668}, "LDA": {"a_A": 3.328, "c_A": 4.598}, "gap_eV": {"r²SCAN+rVV10": 1.72, "r²SCAN": 1.76, "PBEsol": 1.23, "LDA": 1.36, "HSE06": 3.09}, "last_filled_and_first_empty_levels'_shifts_from_the_wurtzite_phase_eV": {"HSE06": [0.05, 0.34]}}}, "r²SCAN+rVV10_structure_of_the_wurtzite_phase": {"cell_A": [[10.108, 0.0, 0.0], [0.0, 11.672, 0.0], [0.0, 0.0, 10.008]], "fractional_positions": {"Zn": "0.9995 0.0028 0.9987; 0.1655 0.2499 0.9963; 0.0020 0.1672 0.2533; 0.1564 0.4139 0.2442; 0.9935 0.9999 0.5032; 0.1604 0.2520 0.5049; 0.9999 0.1679 0.7494; 0.1650 0.4190 0.7563; 0.9985 0.5011 0.9992; 0.1651 0.7487 0.9975; 0.0027 0.6668 0.2531; 0.1574 0.9141 0.2443; 0.9923 0.4983 0.5032; 0.1584 0.7531 0.5036; 0.0002 0.6651 0.7482; 0.1648 0.9174 0.7568; 0.3327 0.9999 0.0092; 0.5006 0.2479 0.0034; 0.3293 0.1736 0.2472; 0.5069 0.4072 0.2570; 0.5057 0.2428 0.4987; 0.3309 0.1595 0.7552; 0.3340 0.5005 0.0143; 0.4946 0.7532 0.9913; 0.3296 0.6792 0.2489; 0.5044 0.9197 0.2466; 0.5069 0.7523 0.5091; 0.3280 0.6687 0.7518; 0.4992 0.9187 0.7534; 0.6684 0.0004 0.9990; 0.8346 0.2483 0.0013; 0.6703 0.1642 0.2495; 0.8366 0.4102 0.2508; 0.6735 0.9983 0.5022; 0.8329 0.2486 0.5010; 0.6696 0.1601 0.7520; 0.8389 0.4146 0.7524; 0.6674 0.4926 0.9997; 0.8418 0.7543 0.9976; 0.8386 0.9214 0.2511; 0.6779 0.5028 0.5048; 0.8333 0.7502 0.5043; 0.6724 0.6706 0.7596; 0.8362 0.9174 0.7506", "Ca": "0.3312 0.9989 0.4821; 0.4994 0.4137 0.7374; 0.3252 0.5051 0.4731; 0.6675 0.6680 0.2334", "O": "0.0000 0.0055 0.1966; 0.1635 0.2505 0.1949; 0.9982 0.1644 0.4534; 0.1408 0.4081 0.4407; 0.0011 0.0017 0.7032; 0.1683 0.2510 0.7060; 0.0000 0.1677 0.9480; 0.1682 0.4183 0.9576; 0.9954 0.5023 0.1979; 0.1629 0.7498 0.1955; 0.9972 0.6633 0.4534; 0.1426 0.9102 0.4414; 0.0007 0.4994 0.7026; 0.1633 0.7533 0.7033; 0.0009 0.6653 0.9469; 0.1670 0.9171 0.9570; 0.3303 0.0024 0.2140; 0.5018 0.2447 0.2025; 0.3301 0.1876 0.4447; 0.5185 0.4100 0.4621; 0.3305 0.9953 0.7073; 0.4999 0.2261 0.6967; 0.3330 0.1654 0.9557; 0.4962 0.4151 0.9620; 0.3347 0.5010 0.2206; 0.4834 0.7618 0.1877; 0.3332 0.6944 0.4470; 0.5213 0.9101 0.4443; 0.3154 0.5093 0.6965; 0.5012 0.7494 0.7110; 0.3312 0.6637 0.9524; 0.4992 0.9210 0.9527; 0.6706 0.9999 0.1976; 0.8361 0.2459 0.2005; 0.6712 0.1622 0.4488; 0.8328 0.4125 0.4499; 0.6686 0.9954 0.7023; 0.8321 0.2489 0.7012; 0.6675 0.1672 0.9517; 0.8353 0.4138 0.9512; 0.6687 0.4806 0.1972; 0.8538 0.7614 0.1946; 0.6685 0.6663 0.4586; 0.8341 0.9139 0.4505; 0.6861 0.5098 0.7043; 0.8361 0.7524 0.7044; 0.6687 0.6664 0.9648; 0.8346 0.9192 0.9489"}}, "run_times": ["one phase's search with PET-MAD, and its r²SCAN+rVV10 relaxations in our DFT code, 2 runs (96 atoms): 113 to 169 s each on 4 vCPUs (AMD EPYC).", "one phase's r²SCAN+rVV10 relaxations in our DFT code as a clamped film, with starts and steps from PET-MAD (96 atoms): 103 s on 4 vCPUs (AMD EPYC).", "one route's r²SCAN+rVV10 relaxations and elastic bands in our DFT code, with starts and steps from PET-MAD (96 atoms): 611 s on 4 vCPUs (AMD EPYC).", "r²SCAN+rVV10 single points in our DFT code, with a search for lower electronic states and Bader charges (96 atoms): 149 s on 16 vCPUs (AMD EPYC).", "the phases, bands and saddle relaxed again in r²SCAN, in our DFT code, with steps from PET-MAD (96 atoms): 447 s on 8 vCPUs (AMD EPYC 9755).", "r²SCAN single points in our DFT code, with a search for lower electronic states (96 atoms): 144 s on 8 vCPUs (AMD EPYC 9755).", "the phases, bands and saddle relaxed again in PBEsol, in our DFT code, with steps from PET-MAD (96 atoms): 1,266 s on 8 vCPUs (AMD EPYC 9755).", "PBEsol single points in our DFT code, with a search for lower electronic states (96 atoms): 66 s on 8 vCPUs (AMD EPYC 9755).", "the phases, bands and saddle relaxed again in LDA, in our DFT code, with steps from PET-MAD (96 atoms): 357 s on 8 vCPUs (AMD EPYC 9755).", "LDA single points in our DFT code, with a search for lower electronic states (96 atoms): 60 s on 8 vCPUs (AMD EPYC 9755).", "HSE06 single points in our DFT code, with a search for lower electronic states (96 atoms): 28 s on one H100."]}